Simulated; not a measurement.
{"material": "amorphous SiO₂/largely crystalline HfO₂ with an oxide layer of 75% Na and 25% Ga", "family": "dipole layers between amorphous silica and largely crystalline hafnia", "design": {"dopant": "Ga", "codopant": "Na", "share": 75}, "added_cations_1e14_per_cm2": {"Ga": 1.81, "Na": 5.44}, "method": "Learned potentials made this structure. NEP89 quenched the two films, and PET-MAD relaxed them, and then, with every mass set to 25 u, melted the middle of the stack at 5000 K, held it at 3200 K for 4.5 ps, cooled it to 1400 K in 9 ps and then to 100 K, and relaxed it. r²SCAN at 500 eV (PAW, Γ point, dipole correction) then relaxed it for up to 12 steps, towards 0.12 eV/Å. Atoms tagged 0 stayed where the potentials put them, and those tagged 2 moved as one body. The undoped stacks' and crystalline oxides' values were calculated beforehand in the DFT code, with the same PAW files. A threshold shift is the vacuum step of a blank, which is the same stack with a layer of HfO₂, less this stack's.", "check_against_measurements": "This method missed its check: for six elements, differences between mean shifts were 0.32 V off, where 0.25 was allowed and predicting no change gives 0.44. That supports a large change's direction, and not its size. The other quantities are unchecked. No measured shift was compared for Ga. No measured shift was compared for Na.", "limits": "There is no silicon channel, gate metal or fixed charge, and the layer was put at the interface by hand. The potentials have no explicit long-range electrostatics. PET-MAD's energies favour large dipoles more than r²SCAN's do, so it probably exaggerates differences between layers. The slab's free faces can set its gap. The melt's height is fixed by an assumed volume for each oxide, which the added thickness mostly repeats.", "note": "This is one small glass. Its step scatters from glass to glass by 0.6 to 1.2 V, depending on the layer, so only the mean of many is a prediction. A state's shares are as the DFT code divides it among the atoms, and another division would give other shares.", "zero_of_the_shifts": "The blank only adds HfO₂ to HfO₂, which should shift nothing, yet its vacuum step lies 0.26 ± 0.05 V from that of the stack with no layer, for an unknown cause. So the zero of these shifts is unsure by about that much, and those from the blank were mostly more negative than the measured ones.", "threshold_shift_of_all_cells_V": {"mean": -1.174, "standard_error": 0.081, "cells": 125, "mean_from_the_stack_with_no_layer": -0.91}, "r2SCAN": {"vacuum_step_hafnia_less_silica_eV": 1.078, "slab_gap_eV": 2.946, "highest_filled_state_shares": {"O": 0.94, "Si": 0.0, "Hf": 0.05, "Na": 0.0, "Ga": 0.01}, "lowest_empty_state_shares": {"O": 0.67, "Si": 0.22, "Hf": 0.0, "Na": 0.1, "Ga": 0.0}, "threshold_shift_V": -2.738, "largest_force_left_eV_per_angstrom": 0.115, "dopants": {"Ga": {"effective_coordination_number": 4.28, "oxygen_bond_angstrom": 1.871, "share_of_its_oxygens_on_Si": 0.11, "share_of_its_oxygens_on_Hf": 0.89}, "Na": {"effective_coordination_number": 3.26, "oxygen_bond_angstrom": 2.295, "share_of_its_oxygens_on_Si": 0.31, "share_of_its_oxygens_on_Hf": 0.69}}, "Si_O_Si_bridges": 46, "oxygens_on_one_Si": 4, "O_O_bonds": 0}, "structure_from_the_learned_potentials": {"cell_angstrom": [10.5, 10.5, 28.0], "elements": "O O O O O O Si O O O O Si O Si O O O O O O Si Si O O O Si O O Si Si O O Si O O O Si Si O O O Si O Si O Si O O O O O Si Si Si O O Si Si O Si O Si O Si O O O Si O O O Si O Hf Hf O O Hf O Hf Hf O O Hf O O Hf O O O O O Hf Hf Hf O O O O O O Hf O Hf O O O Hf O Hf O Hf Hf Hf O O Hf O O O O O O Hf O O O O O O O O Hf O O O Hf Hf O O Hf Hf O O O Na O O Na Na Ga O O Ga Na Na Na O", "tags": "01110010100100101010101110010100001011001011010001100111001001001101110112221122112222222111111122212222122211122111112121111222112112212122211111111111111111", "positions_angstrom": [[5.513, 0.102, 5.403], [9.524, 0.598, 9.613], [2.66, 5.708, 12.483], [6.088, 7.092, 10.293], [1.048, 9.253, 6.167], [4.401, 6.578, 8.292], [4.315, 3.588, 9.49], [0.268, 1.223, 5.362], [5.968, 1.568, 12.427], [9.171, 1.807, 7.348], [7.974, 6.078, 5.234], [4.559, 2.122, 12.016], [6.774, 4.021, 6.212], [9.333, 6.546, 7.976], [8.292, 0.468, 11.949], [2.059, 8.61, 8.48], [8.928, 8.759, 10.786], [5.366, 3.629, 8.294], [9.398, 6.461, 9.585], [2.837, 3.448, 8.854], [5.077, 7.727, 9.232], [8.251, 4.642, 6.013], [4.242, 4.861, 10.497], [7.979, 6.403, 11.796], [3.432, 7.804, 15.337], [6.03, 10.327, 8.417], [4.247, 4.987, 6.249], [6.856, 10.46, 9.84], [10.263, 1.562, 8.501], [2.454, 8.764, 10.022], [8.074, 7.434, 7.421], [4.642, 2.486, 5.995], [9.298, 1.867, 5.728], [9.106, 3.44, 5.291], [0.826, 0.842, 13.026], [2.879, 0.58, 5.902], [8.377, 10.32, 10.488], [1.457, 6.117, 11.454], [4.71, 0.629, 7.877], [7.489, 8.835, 5.307], [3.468, 0.975, 12.46], [4.408, 0.924, 6.287], [10.478, 6.648, 11.962], [1.902, 0.857, 11.875], [7.22, 0.104, 7.364], [4.121, 5.035, 12.117], [5.75, 8.758, 8.18], [9.016, 5.047, 7.402], [2.831, 7.26, 6.346], [1.782, 2.214, 10.972], [1.928, 10.04, 10.868], [1.318, 0.357, 6.282], [1.547, 7.996, 7.073], [1.551, 3.367, 9.872], [1.948, 7.379, 10.63], [1.178, 4.78, 10.577], [7.268, 7.373, 5.988], [4.265, 6.544, 6.669], [6.443, 8.349, 12.712], [5.257, 3.793, 6.681], [1.049, 0.831, 7.819], [6.427, 7.016, 11.907], [5.643, 7.14, 6.027], [7.098, 10.354, 5.752], [4.605, 2.297, 10.409], [4.074, 8.684, 10.134], [0.276, 7.023, 7.356], [7.538, 1.592, 12.925], [5.388, 5.916, 12.562], [0.159, 2.988, 9.138], [8.124, 0.929, 5.09], [9.198, 7.17, 11.033], [0.587, 3.049, 17.873], [0.581, 1.87, 22.479], [0.582, 7.125, 22.477], [5.834, 3.023, 22.901], [7.722, 9.985, 17.136], [5.819, 3.363, 17.674], [9.335, 8.274, 22.902], [9.332, 9.71, 21.374], [0.7, 1.188, 18.904], [9.375, 9.889, 19.208], [2.326, 8.272, 22.904], [7.581, 7.126, 22.482], [7.581, 0.621, 20.893], [4.081, 0.62, 20.891], [2.332, 4.459, 21.381], [5.832, 8.274, 22.91], [9.332, 5.832, 22.851], [5.775, 4.605, 19.305], [2.538, 2.07, 18.913], [9.586, 9.878, 15.394], [0.735, 0.806, 15.12], [2.478, 9.053, 16.842], [7.456, 0.697, 18.817], [3.26, 7.388, 17.873], [7.585, 3.347, 21.086], [4.081, 5.872, 20.896], [0.584, 5.863, 20.898], [7.292, 0.789, 14.31], [0.583, 3.338, 21.088], [4.081, 7.123, 22.482], [5.828, 0.583, 22.848], [2.33, 9.708, 21.372], [7.326, 2.06, 17.058], [0.581, 8.587, 21.079], [2.334, 5.83, 22.852], [5.833, 4.463, 21.376], [9.853, 5.01, 16.526], [4.113, 0.729, 18.768], [1.928, 2.341, 15.6], [5.831, 9.711, 21.378], [9.335, 4.461, 21.38], [7.572, 5.994, 18.767], [8.941, 7.232, 18.038], [0.758, 7.791, 17.244], [2.484, 3.402, 17.251], [5.835, 9.964, 19.285], [2.329, 3.02, 22.909], [5.838, 1.974, 19.114], [4.082, 3.346, 21.091], [9.347, 4.767, 19.145], [2.349, 4.913, 19.037], [4.203, 6.022, 18.874], [4.34, 4.896, 17.059], [9.33, 0.58, 22.846], [4.082, 8.594, 21.093], [0.581, 0.613, 20.894], [7.381, 4.634, 17.276], [9.176, 1.889, 18.906], [7.58, 5.873, 20.898], [0.721, 0.048, 17.227], [9.63, 9.046, 17.399], [9.332, 3.022, 22.906], [5.83, 5.832, 22.85], [4.108, 10.143, 17.098], [7.582, 1.877, 22.475], [0.396, 5.851, 17.919], [7.581, 8.594, 21.091], [2.33, 0.578, 22.844], [4.08, 1.873, 22.477], [9.104, 3.348, 17.425], [2.36, 10.022, 19.203], [1.815, 5.233, 16.438], [2.194, 10.023, 15.101], [9.827, 3.963, 14.422], [5.935, 7.061, 18.584], [9.58, 2.106, 15.751], [4.556, 9.399, 12.863], [5.775, 8.718, 17.215], [3.265, 6.29, 16.207], [4.249, 2.29, 17.073], [8.271, 2.982, 12.833], [8.244, 0.782, 15.831], [8.272, 9.239, 13.623], [8.756, 4.101, 10.993], [3.906, 1.062, 15.262], [4.177, 3.534, 12.746]]}, "structure_after_r2SCAN": {"cell_angstrom": [10.5, 10.5, 28.0], "elements": "O O O O O O Si O O O O Si O Si O O O O O O Si Si O O O Si O O Si Si O O Si O O O Si Si O O O Si O Si O Si O O O O O Si Si Si O O Si Si O Si O Si O Si O O O Si O O O Si O Hf Hf O O Hf O Hf Hf O O Hf O O Hf O O O O O Hf Hf Hf O O O O O O Hf O Hf O O O Hf O Hf O Hf Hf Hf O O Hf O O O O O O Hf O O O O O O O O Hf O O O Hf Hf O O Hf Hf O O O Na O O Na Na Ga O O Ga Na Na Na O", "tags": "01110010100100101010101110010100001011001011010001100111001001001101110112221122112222222111111122212222122211122111112121111222112112212122211111111111111111", "positions_angstrom": [[5.513, 0.102, 5.403], [9.515, 0.585, 9.581], [2.638, 5.736, 12.459], [6.12, 7.088, 10.266], [1.048, 9.253, 6.167], [4.401, 6.578, 8.292], [4.328, 3.594, 9.513], [0.268, 1.223, 5.362], [6.119, 1.794, 12.716], [9.171, 1.807, 7.348], [7.974, 6.078, 5.234], [4.724, 2.168, 12.077], [6.774, 4.021, 6.212], [9.333, 6.546, 7.976], [8.3, 0.529, 11.923], [2.059, 8.61, 8.48], [8.922, 8.788, 10.793], [5.366, 3.629, 8.294], [9.358, 6.492, 9.582], [2.837, 3.448, 8.854], [5.085, 7.721, 9.233], [8.251, 4.642, 6.013], [4.208, 4.895, 10.48], [7.947, 6.474, 11.834], [4.054, 7.522, 15.335], [6.03, 10.327, 8.417], [4.247, 4.987, 6.249], [6.852, 10.476, 9.83], [10.263, 1.562, 8.501], [2.472, 8.796, 10.018], [8.074, 7.434, 7.421], [4.642, 2.486, 5.995], [9.298, 1.867, 5.728], [9.106, 3.44, 5.291], [1.132, 0.743, 13.075], [2.879, 0.58, 5.902], [8.368, 10.346, 10.492], [1.434, 6.148, 11.438], [4.71, 0.629, 7.877], [7.489, 8.835, 5.307], [3.671, 0.962, 12.338], [4.408, 0.924, 6.287], [10.437, 6.618, 11.944], [2.1, 0.878, 11.845], [7.22, 0.104, 7.364], [4.103, 5.064, 12.104], [5.75, 8.758, 8.18], [9.016, 5.047, 7.402], [2.831, 7.26, 6.346], [1.851, 2.285, 11.027], [1.994, 10.14, 10.753], [1.318, 0.357, 6.282], [1.547, 7.996, 7.073], [1.565, 3.381, 9.891], [1.883, 7.467, 10.682], [1.184, 4.827, 10.524], [7.268, 7.373, 5.988], [4.265, 6.544, 6.669], [6.369, 8.449, 12.673], [5.257, 3.793, 6.681], [1.049, 0.831, 7.819], [6.391, 7.096, 11.904], [5.643, 7.14, 6.027], [7.098, 10.354, 5.752], [4.82, 2.38, 10.459], [4.076, 8.644, 10.121], [0.276, 7.023, 7.356], [7.73, 1.608, 13.052], [5.344, 5.99, 12.54], [0.186, 2.969, 9.15], [8.124, 0.929, 5.09], [9.17, 7.197, 11.04], [1.28, 2.742, 17.84], [1.304, 1.607, 22.466], [1.305, 6.862, 22.464], [6.557, 2.76, 22.888], [8.375, 9.76, 17.126], [6.519, 3.127, 17.679], [10.058, 8.011, 22.889], [10.056, 9.446, 21.36], [1.389, 0.908, 18.898], [10.093, 9.623, 19.166], [3.05, 8.009, 22.89], [8.304, 6.863, 22.469], [8.304, 0.357, 20.88], [4.804, 0.357, 20.878], [3.055, 4.196, 21.367], [6.555, 8.011, 22.897], [10.055, 5.569, 22.838], [6.485, 4.368, 19.292], [3.227, 1.801, 18.922], [10.139, 9.678, 15.323], [1.372, 0.604, 15.144], [3.133, 8.822, 16.858], [8.149, 0.458, 18.82], [3.953, 7.159, 17.861], [8.308, 3.084, 21.073], [4.805, 5.608, 20.882], [1.308, 5.6, 20.885], [7.675, 0.72, 14.404], [1.306, 3.074, 21.075], [4.804, 6.859, 22.469], [6.552, 0.319, 22.834], [3.054, 9.444, 21.359], [8.028, 1.827, 17.076], [1.305, 8.324, 21.066], [3.057, 5.567, 22.839], [6.556, 4.2, 21.363], [10.534, 4.752, 16.49], [4.812, 0.483, 18.754], [2.636, 2.064, 15.595], [6.554, 9.448, 21.365], [10.058, 4.198, 21.366], [8.272, 5.747, 18.766], [9.628, 6.982, 17.991], [1.422, 7.556, 17.159], [3.172, 3.144, 17.271], [6.535, 9.72, 19.267], [3.053, 2.756, 22.896], [6.538, 1.734, 19.115], [4.805, 3.082, 21.078], [10.071, 4.529, 19.109], [3.098, 4.634, 19.028], [4.912, 5.786, 18.875], [5.068, 4.678, 17.039], [10.054, 0.317, 22.833], [4.806, 8.331, 21.08], [1.304, 0.35, 20.881], [8.087, 4.39, 17.274], [9.878, 1.637, 18.921], [8.304, 5.61, 20.885], [1.376, -0.219, 17.177], [10.273, 8.808, 17.346], [10.055, 2.759, 22.892], [6.553, 5.569, 22.837], [4.782, 9.91, 17.056], [8.305, 1.613, 22.462], [1.053, 5.632, 17.86], [8.304, 8.331, 21.078], [3.053, 0.314, 22.831], [4.804, 1.609, 22.463], [9.804, 3.092, 17.441], [3.057, 9.746, 19.134], [2.509, 4.972, 16.458], [2.817, 9.761, 15.037], [10.128, 3.783, 14.435], [6.643, 6.811, 18.575], [10.212, 1.887, 15.709], [4.223, 8.745, 13.563], [6.452, 8.512, 17.302], [3.954, 6.028, 16.242], [4.945, 2.055, 17.091], [8.529, 2.964, 12.972], [8.856, 0.575, 15.796], [8.353, 9.151, 13.66], [8.764, 4.212, 11.224], [4.653, 0.838, 15.264], [4.19, 3.575, 12.726]]}, "run_times": ["melt and quench of 2 cells with the learned potential PET-MAD, 64 runs (158 atoms): 2,685 to 6,241 s each on 4 vCPUs (AMD EPYC, Intel Xeon).", "r²SCAN relaxation, 125 runs (158 atoms): 138 to 780 s each on 16 vCPUs (AMD EPYC, Intel Xeon).", "HSE06 single point, 4 runs (158 atoms): 514 to 1,085 s each on 16 vCPUs (AMD EPYC, Intel Xeon)."]}